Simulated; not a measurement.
{"formula": "GaCr5Se8", "space_group": "C2/m", "property": "orbital make-up of the electronic states", "method": {"name": "r²SCAN, with Löwdin's projections of the states", "program": "our DFT code", "known_error": "In our tests on 61 crystals, our DFT code and VASP agreed within 0.05 eV on a centre and 1 point on a share nine times in ten, but another choice of orbitals often changes a share by 10 to 60% of itself, and typically moves a centre by 0.1 eV, or by 0.3 for an early metal's d and 0.7 for a metal's p."}, "notes": ["Our DFT code projects the states on free atoms' orbitals, made orthogonal by Löwdin's method, and our own script averages over energy, so counts and shares are approximate.", "A shell's centre is the mean energy of the middle 80% of its filled states, over all its element's atoms, and its marks are the means around their 10% and 90% points. Its count includes its share of the bonds, so a formally empty shell has one too.", "Energies are from the valence-band top, and states are counted down to −17 eV. A shell may have gaps between its marks, so its centre is a mean and needn't be a level. Weight in a distant band can pull a mark far out, and the centre too.", "The shares of the highest filled and the lowest empty state are means over any states that are degenerate with them. Those within 0.3 eV can differ, since a flatter band nearby can outweigh that state.", "The rest of the states lies in shells that aren't named, such as most elements' outer s, or in no orbital, as between the atoms. Most metals' empty p shells aren't projected on, so their neighbours' counts and shares take in part of that weight.", "These states are calculated without spin–orbit coupling, which would split Se 4p.", "The remaining notes are on the crystal's structure and ground state.", "r²SCAN can choose the wrong magnetic order, or give one to a crystal that really has none."], "caution": "The crystal's structure or ground state is in some doubt; see the notes after the results.", "structure": {"cell": {"a": 19.004, "b": 3.655, "c": 8.99, "beta": 105.99}, "sites": [["Ga", "2a", 0, 0, 0], ["Cr", "2d", 0, 0.5, 0.5], ["Cr", "4i", 0.1564, 0, 0.4683], ["Cr", "4i", 0.2043, 0, 0.8341], ["Se", "4i", 0.0769, 0, 0.6493], ["Se", "4i", 0.2628, 0, 0.3461], ["Se", "4i", 0.3305, 0, 0.0107], ["Se", "4i", 0.42, 0, 0.6868]], "relaxed_in": "r²SCAN", "starting_structure": "a guess, made by putting other elements into another crystal's structure, and relaxing or resizing it with learned potentials"}, "values": {"filled_shells": {"Ga 4s": {"electrons_per_atom": 1.9, "centre_eV": -4.94, "lower_mark_eV": -6.2, "upper_mark_eV": -2.3}, "Ga 4p": {"electrons_per_atom": 0.8, "centre_eV": null, "lower_mark_eV": null, "upper_mark_eV": -1.3}, "Cr 3d": {"electrons_per_atom": 4.7, "centre_eV": -2.41, "lower_mark_eV": -5.0, "upper_mark_eV": -1.1}, "Se 4p": {"electrons_per_atom": 4.6, "centre_eV": -3.11, "lower_mark_eV": -5.2, "upper_mark_eV": -1.1}}, "shares_within_0.3_eV_of_the_valence_band_top_percent": {"Se 4p": 76, "Cr 3d": 19, "Ga 4p": 1, "the rest": 3}, "shares_within_0.3_eV_of_the_conduction_band_bottom_percent": {"Cr 3d": 55, "Se 4p": 25, "Ga 4p": 10, "the rest": 9}, "shares_of_the_highest_filled_state_percent": {"Se 4p": 77, "Cr 3d": 19, "Ga 4p": 1, "the rest": 3}, "shares_of_the_lowest_empty_state_percent": {"Cr 3d": 54, "Ga 4p": 20, "Se 4p": 16, "the rest": 11}, "other_spins_edge_below_the_valence_band_top_eV": 0.34, "other_spins_edge_above_the_conduction_band_bottom_eV": 0.52, "top_and_bottom_have_opposite_spins": false}, "ground_state": {"method": "r²SCAN", "program": "our DFT code", "energy_above_hull_meV_per_atom": 69, "magnetic_order": "ferromagnetic"}, "notes_on_the_results": {"notes": ["Part of Ga 4p lies far down, among the s bands, which pull its lower mark down to −12.8 eV, and can pull its centre too, which comes out at −4.36 eV, so neither is given as a value.", "The remaining notes are on the crystal's structure and ground state.", "Another structure of this formula, one from Alexandria in space group F-43m, lies 63 meV per atom below the crystal.", "The gap depends on the magnetic order: on the k-points of the final runs in r²SCAN, an order with opposed spins at +5.5 meV per Cr has a gap about 0.3 eV wider than the given order's.", "Without a U, the gap in r²SCAN of a compound with moments on an open d shell can be several times too narrow."]}, "run_times": {"this_property": ["Our DFT code, r²SCAN single point with density of states (14 atoms, 256 k-points, 1,792-point k-mesh for the density of states, spin-polarised): 8.3 min on 16 vCPUs (Intel Xeon)."]}}